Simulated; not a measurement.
{"film": "CoSi2", "face": "CoSi₂(111)", "precursor": "Co(iPr-dad)2", "co_reactants": ["SiH3CH3"], "abbreviations": {"iPr-dad": "1,4-diisopropyl-1,4-diazabutadiene, C8H16N2"}, "about": "A calculated cycle of thermal atomic layer deposition (ALD), in growth on one face of the film itself, so it says nothing of nucleation on another material. Its values are calculated, and use a measurement only where they say so. The precursor and the process may never have been tried, and volatility wasn't calculated. * marks an adsorbed species, (g) a gas and (s) a solid. Formulas show which atoms are joined, and no multiple bonds.", "caveat": "In rev-vdW-DF2's tests of this slab with Cl, CO and an adatom, a finer k-mesh than the energies' moved an energy of adsorption by up to 0.02 eV (1.6%), a wider cell (where the site was the same) by 0.01 eV (1.2%), and more held layers by 0.09 eV (7.5%), where the percentages are of those energies' mean size.", "series": ["Thermal ALD on CoSi₂(111) with SiH3CH3, in which the metal's precursor changes", "Thermal ALD on CoSi₂(111) from Co(iPr-dad)2, in which the co-reactant changes", "Thermal ALD from Co(iPr-dad)2 and SiH3CH3, in which the film or its face changes"], "conditions": "Co(iPr-dad)2 at 10 Pa for 2 s, then SiH3CH3 at 100 Pa for 10 s, each followed by 5 s in vacuum.", "method": {"slab": "The slab was cut from the crystal at rev-vdW-DF2's lattice (a = 5.349 Å), and is 10.7 Å thick, with its lowest 50% of atoms held and Si outermost. In rev-vdW-DF2 it had the lowest surface energy of 18 endings of 9 low-index faces that aren't polar, each in its smallest cell, at chemical potentials midway between those of the film's equilibria with its two neighbouring solids.", "dft": "Plane-wave PAW DFT in our DFT code. Each adsorbed fragment and each step was calculated alone on a slab about 11 to 14 Å wide. Learned potentials proposed poses and paths, and rev-vdW-DF2 gave the structures and the adsorbates' harmonic vibrations. r²SCAN+rVV10, optB88-vdW and RPBE are single points on those. optB88-vdW is close kin to rev-vdW-DF2, so their agreement shows little. RPBE has no dispersion, and can leave a molecule unbound on those structures, which acts as a false barrier to its landing, so its kinetics means little for bulky precursors.", "network": "The steps were listed by rule: the loss of each ligand, the scissions of small fragments, chosen transfers of H and of ligands, and the ways to volatile products. A step outside that list may be faster. A metal complex or silane that any of our cycles doses is taken only in the pose in which it lands, even where a step makes it on the face. Some have a form that is lower by 0.2 to about 2 eV, so such a step can be far too slow. A larger ligand breaks down only by the one or two routes that a rough search with the learned potential PET-MAD found easiest, and takes H in one order. That choice matters: for one Ru precursor, adding other cycles' carbon fragments cut the growth 7 to 600 times, and the precursor's own deposition thousands of times.", "rates": "Harmonic transition-state theory, on the adsorbates' own modes less a saddle's lowest, with those under 50 cm⁻¹ raised to that, and ideal gases with their full entropy. There's no tunnelling, and equivalent paths count once. Diffusion and a molecule's landing in its adsorbed state are assumed to have no barrier. An atom joins or leaves a solid, with no barrier, as a bare adatom. On a flat face a lone one usually lies well above the solid, so the last ligand may leave more easily at a real step or island. A metal atom can also do so with one of the face's O, as at a kink, and in a further run with one halogen. Either can give etching, which may or may not be real. Where DFT's layers of a compound film's own elements, or of Al or Zn, gather into islands, atoms also pass straight between those and the solids, which can speed etching as well as growth, though a step's values are a lone adatom's. Other atoms first have to leave theirs.", "simulation": "Our own mean-field rate equations, with 15 sites a nm² and nothing fitted to measurements, ran from the clean face for up to 100 cycles. Residues can go on building up for thousands, so even a growth that isn't marked as still changing may later fall, or stop. By-products never return, one with a metal, Si or B but no C or H leaves no faster than its vapour pressure in that functional allows (where it isn't also a reactant, and the calculated solids and 100 Pa of O2 can make it up; RPBE's is often many powers of ten above the others', and can give false etching), and the face keeps its structure. In a cycle, residues stay on top and block the face, and a solid that their chemical potentials favour is only noted. The precursor was also run by itself, on the steps that all its cycles on this face share, and once more with its metal's carbides, nitrides, oxides and phosphides free to grow and one atomic layer of the film within reach. Any carbon of its own can also become graphite, with no barrier, in a third such run, and in no other. In those three its own O, and its N except on a nitride, are crowded as its other fragments are. No other solid has a surface of its own, so the model can miss the growth of an oxide that ends a real window. The cycles ended sooner only where they repeated exactly, or were very slow to integrate. Any others are marked as still changing if their deposit varied by over 5% plus 0.005 atoms a nm² in the last 30, unless they swing. A swing's mean can depend on the time steps. The metal and each calculated compound of the film's two elements can grow, with no barrier to nucleation or to mixing, though a bare metal atom reaches a compound only through its pure solid, and one atomic layer of the earlier film can react in each cycle, or in the whole of a reactant's run by itself. Many windows rest on that depth. Si or B that nothing takes up stays adsorbed, so its dose limits itself by assumption. Bare foreign adatoms that are under 1e-20 a site name no solid, unless the face also holds islands of them, or bare carbon chains.", "crowding": "A fragment's binding weakens as in DFT's layers of it, or of one with the same two or more atoms other than H, and steeply beyond the densest, which a small cell can make too sharp for a large ligand. Any other, and NH3, is raised by the layer's spreading pressure times its van der Waals footprint, and if it's volatile by at most its binding. Any attraction in DFT's layers is left out, unless single atoms gather into islands. A gas with a calculated vapour pressure counts as volatile above 1e-4 Pa, a sharp switch that can itself start or stop the growth. Only this cycle's own layers lend their curves, so another cycle on this face may crowd the same fragment differently. A molecule that may lie on top of the layer takes almost no room, so one that evaporates slowly can pile up past a layer. A metal complex's saddle is raised as its reactants are, and any other by the mean of its two sides. There are no hydrogen bonds between unlike species, so NH3 and H2O are hindered too much. In 5678 of our rev-vdW-DF2 calculations of a fragment or a saddle in a layer of another, made after this rule was chosen, the mean rise was 0.52 eV, and 0.80 eV by this rule, whose mean error was 0.50 eV (77% of the rises' mean size). 40% of those layers were of O, CO, Cl or F, and 75% on pure metals. A full layer can jam, since a step's products need their whole size in it, which can give a false lack of growth. Growth can be very sensitive to those sizes: making one residue 7% smaller cut one cycle's a hundredfold, and giving fragments that differ only in H their own sizes, in place of one, moved some onsets by over 200 K, in several functionals alike. The model also assumes that H crowds only H, that bare metal atoms crowd only each other, that a co-reactant's own O, N, halogen, Si, B, Al or Zn species crowd only each other (but for O beside a halide or oxide precursor), and that all the rest crowd each other. In DFT's layers those groups do crowd each other. The assumption stands in for a real layer's defects and for reactions on top of it, so the groups' amounts can add up to more than a real face holds. One further run has a single group. Where a layer was calculated in two cells, and its lone fragment binds more strongly in the wider one than in the narrower, that gain is left out, as is any smaller repulsion."}, "checks_against_measurements": ["This model missed our pass mark against published processes (70% of each outcome right, and temperatures within 50 K, better than guessing their median and 75% in order). So did an earlier version, whose cases guided its changes. It ran at its own doses, on flat faces, and is fitted to no case, but wasn't built blind to any. Growth counted, self-limited or not, at any temperature that the paper tried, unless one foreign solid stayed favoured. The figures are rev-vdW-DF2's. Its new cases are too few for a pass. Of 6 processes that grew the metal, it grew it in 3, but all of those are just old cases with one more dose. In 6 that grew an oxide or a nitride, it grew no metal, but nothing else either. For 7 precursors, its temperatures of decomposition were a mean 219 K from the published ones (42% of the absolute temperature; +162 K with its sign), or 120 K (23%; +40 K) if their carbon can become graphite, against 85 K for guessing their median. Many of the published ones are only upper bounds, and one is disputed. On the old cases, which are no test of the changes, it grew the metal in 19 of the 24 that did (RPBE in 4, and rev-vdW-DF2 in 2 if every adsorbate crowds every other), and wrongly in 3 of the 11 that didn't. It was off by 78 K (16%; +58 K) in 18 lowest reported temperatures of growth, against 47 K for guessing, and by 267 K (50%; +255 K) in 8 of decomposition, or 126 K (24%; +37 K) with graphite, against 86 K. Temperatures outside 50 to 650 °C count as those ends, and without graphite 9 of the 15 precursors didn't decompose below 650 °C. Most of the processes that grew the metal burn the ligands of Ru, Rh or Ir, and none confirms the model's growth from a chloride, or of a silicide or an aluminide.", "Against the tabulated enthalpies of 26 whole reactions of 12 precursors (halides, carbonyls and RuO₄), for each molecule of precursor, the mean absolute error was 1.57 eV (47% of the mean size) in rev-vdW-DF2, 1.59 (47%) in r²SCAN+rVV10, 1.94 (57%) in optB88-vdW and 1.76 (52%) in RPBE. Every one was too far uphill in every method, so the methods' spread doesn't show this error. VASP repeated three of them in all but RPBE, and was a further 0.05 to 0.36 eV uphill (2% to 13% of the error). In rev-vdW-DF2, 93 differences between them of over 0.3 eV (5.1 on average) were 15% off, and 95% had the right sign. So rev-vdW-DF2 missed our pass mark (0.5 eV and 15%). For 3 that burn two precursors' ligands, the mean absolute error was 5.53 eV (8.9% of the mean size) in rev-vdW-DF2, 4.46 (7.1%) in r²SCAN+rVV10, 5.67 (9.1%) in optB88-vdW and 4.88 (7.8%) in RPBE. So rev-vdW-DF2 missed our pass mark (the same).", "Against 15 barriers of small molecules on Ru, Rh, Ir and NiAl, derived from measurements (three are those of functionals that match molecular beams, one of them RPBE), the mean absolute error was 0.41 eV (46% of the mean size) in rev-vdW-DF2, 0.50 (55%) in r²SCAN+rVV10, 0.35 (39%) in optB88-vdW and 0.16 (18%) in RPBE. On average rev-vdW-DF2 put the 7 from the gas 0.56 eV (77%) too low, the 5 splittings on the surface 0.29 eV (31%) too low and the 3 recombinations 0.28 eV (22%) too high. In rev-vdW-DF2, 29 differences between them of over 0.2 eV (0.87 on average) were 58% off, and 86% had the right sign. So rev-vdW-DF2 missed our pass mark (0.2 eV and 25%, with differences under 50% off and 85% right in sign). RPBE met it. Trends between faces are barely tested. No measured case had a halogen, a precursor or a large ligand, or was on Mo or a silicide.", "Against 9 binding energies of H, O and small molecules on Ru, Rh and Ir, derived from measurements, the mean absolute error was 0.33 eV (29% of the mean size) in rev-vdW-DF2, 0.49 (43%) in r²SCAN+rVV10, 0.33 (29%) in optB88-vdW and 0.29 (25%) in RPBE. In rev-vdW-DF2, all of them were too strong. RPBE's error is mostly that of NH₃ and two alkanes, which it binds too weakly or not at all. In rev-vdW-DF2, 7 differences between them of over 0.2 eV (0.61 on average) were 25% off, and 100% had the right sign. So rev-vdW-DF2 missed our pass mark (0.2 eV and 25%, with differences under 50% off and 85% right in sign). Trends between faces are barely tested. No measured case had a halogen, a precursor or a large ligand, or was on Mo or a compound."], "this_network": {"fragments": 87, "steps": {"with a saddle": 118, "with an estimated top": 1, "left out for want of a value": 1}, "layers": 16, "left_out": ["Co(CH3CH(CH3)NCHCNCH(CH3)CH3)* → Co* + CH3CH(CH3)NCHCNCH(CH3)CH3*"]}, "how_steps_are_given": "Each functional's list is the reaction energy and the barrier (electronic, in eV), and log10 of the rate constant per second at 200, 300 and 400 °C. All are for the bare face, and count from reactants that lie apart, so crowding changes them. A rate is the constant times each reactant's coverage, and a landing's is for one site at its dose's pressure. The bonds and the prefactor are rev-vdW-DF2's, and the prefactor goes with the electronic barrier at 300 °C. The lists of fastest steps rank only scissions, chosen transfers and desorption, and not additions or most other reverse steps, which may be faster.", "cycle": {"simulation": "rev-vdW-DF2's at 400 °C", "outcome": "no growth of CoSi2, with solid Si3N4 favoured", "route": "A closed route for one unit of film, which doesn't run at any useful rate. It's pieced together from the commonest steps in any of that simulation's cycles, with a preference for taking up a co-reactant and for ordinary by-products.", "net": {"reaction": "Co(iPr-dad)2(g) + 2 SiH3CH3(g) → CoSi2(s) + 8/3 CH3CCH(g) + 2 CH3CN(g) + 2 C2H4(g) + 2 HCN(g) + 26/3 H2(g)", "electronic energy, and free energy at 200, 300 and 400 °C with each gas at 1 bar, in eV": {"rev-vdW-DF2": [12.53, 0.67, -1.4, -3.47], "r²SCAN+rVV10": [14.23, 2.37, 0.31, -1.77], "optB88-vdW": [12.56, 0.7, -1.36, -3.44], "RPBE": [9.95, -1.9, -3.97, -6.04]}, "agreement": "The functionals disagree on the sign at 300 °C, where they differ by up to 4.28 eV, or 243% of its mean size.", "by_other_methods": {"about": "Enthalpy at 298 K, partly from measurement. The gases and the solid's free atoms are in each method, in Gaussians, with rev-vdW-DF2's vibrations. The atoms condense by their elements' measured enthalpies of sublimation (CRC Handbook, 2000), and a compound forms from its elements in rev-vdW-DF2. It has no spin–orbit coupling, whose lowering of a heavy atom would put deposition further downhill. No rate or simulation uses it. Against the tabulated enthalpies of 12 reductions of gaseous halides and oxides by H₂, the mean absolute error was 0.46 eV (20% of the mean size) in ωB97M-V, 0.55 (23%) in ωB97M(2) and 0.35 (15%) in CCSD(T). So ωB97M-V missed our pass mark (0.5 eV and 15%). On the 26 reactions by which the slabs' methods were checked, the mean absolute error was 0.72 eV (21% of the mean size) in ωB97M-V, 0.85 (25%) in ωB97M(2) and 0.32 (9.4%) in CCSD(T). On the 3 that burn ligands, the mean absolute error was 1.68 eV (2.7% of the mean size) in ωB97M-V, 1.68 (2.7%) in ωB97M(2) and 0.32 (2.1%) in CCSD(T) (on the 1 that gave a value). No scored case had Rh or Ir. The double hybrid ωB97M(2) can break down on Ni and Co complexes: it gives 4.0 eV for Ni(CO)4 → Ni + 4 CO, over twice CCSD(T)'s 1.9. No scored case had Co.", "enthalpy_at_25_°C_eV": {"ωB97M-V": 10.5, "ωB97M(2)": 10.42}}}, "doses": [{"dose": "Co(iPr-dad)2", "sum": "Co(iPr-dad)2(g) + 2 Si* → CoSi2(s) + 8/3 CH3CCH(g) + 2 CH3CN(g) + C2H4(g) + 2 HCN(g) + 14/3 H2(g)", "steps": [{"step": "Co(iPr-dad)2(g) → Co(iPr-dad)2*", "rev-vdW-DF2": [-1.5, 0.0, 3.6, 3.6, 3.6], "r²SCAN+rVV10": [-1.44, 0.0, 3.6, 3.6, 3.6], "optB88-vdW": [-1.7, 0.0, 3.6, 3.6, 3.6], "RPBE": [0.4, 0.4, -9.0, -8.0, -7.3]}, {"step": "Co(iPr-dad)2* → Co(iPr-dad)* + iPr-dad*", "note": "Its top is the highest of several saddles.", "rev-vdW-DF2": [-3.36, 0.62, 7.5, 8.6, 9.3], "r²SCAN+rVV10": [-3.72, 0.35, 10.3, 10.9, 11.3], "optB88-vdW": [-3.02, 0.59, 7.8, 8.8, 9.6], "RPBE": [-2.01, 0.52, 8.5, 9.4, 10.1], "bonds_at_the_saddle": "Co–N 2.94 Å", "log10_prefactor": 14.0}, {"step": "Co(iPr-dad)* → Co* + iPr-dad*", "note": "Its top is the highest of several saddles.", "rev-vdW-DF2": [0.09, 1.36, -1.6, 0.9, 2.6], "r²SCAN+rVV10": [-0.29, 1.67, -4.9, -1.8, 0.4], "optB88-vdW": [0.16, 1.29, -0.9, 1.5, 3.2], "RPBE": [0.28, 1.31, -1.0, 1.4, 3.1], "bonds_at_the_saddle": "Co–N 2.06 Å", "log10_prefactor": 12.9}, {"step": "iPr-dad* → CH3CH(CH3)NCHCNCH(CH3)CH3* + H*", "times": "2", "rev-vdW-DF2": [-0.13, 0.59, 9.5, 10.3, 10.9], "r²SCAN+rVV10": [-0.17, 0.65, 8.8, 9.7, 10.4], "optB88-vdW": [-0.1, 0.62, 9.1, 10.0, 10.6], "RPBE": [-0.49, 0.21, 13.0, 13.1, 13.1], "bonds_at_the_saddle": "C–H 1.57 Å", "log10_prefactor": 15.5}, {"step": "CH3CH(CH3)NCHCNCH(CH3)CH3* → CH3CH(CH3)NCHC* + CH3CH(CH3)N*", "times": "2", "rev-vdW-DF2": [0.5, 1.16, 1.2, 3.2, 4.7], "r²SCAN+rVV10": [0.54, 1.31, -0.4, 2.0, 3.6], "optB88-vdW": [0.47, 1.13, 1.5, 3.5, 4.9], "RPBE": [0.42, 1.2, 0.7, 2.9, 4.4], "bonds_at_the_saddle": "N–C 2.16 Å", "log10_prefactor": 13.4}, {"step": "CH3CH(CH3)NCHC* → CH3C(CH3)NCHC* + H*", "times": "2", "rev-vdW-DF2": [0.41, 1.24, 1.4, 3.3, 4.7], "r²SCAN+rVV10": [0.36, 1.25, 1.2, 3.2, 4.6], "optB88-vdW": [0.46, 1.32, 0.4, 2.6, 4.1], "RPBE": [0.38, 1.47, -1.2, 1.2, 3.0], "bonds_at_the_saddle": "C–H 1.57 Å", "log10_prefactor": 14.2}, {"step": "CH3C(CH3)NCHC* → CH3C(CH2)NCHC* + H*", "times": "2", "rev-vdW-DF2": [0.25, 0.8, 5.9, 7.1, 7.9], "r²SCAN+rVV10": [0.01, 0.78, 6.0, 7.2, 8.0], "optB88-vdW": [0.37, 0.85, 5.3, 6.6, 7.5], "RPBE": [0.56, 0.94, 4.3, 5.8, 6.8], "bonds_at_the_saddle": "C–H 1.59 Å", "log10_prefactor": 14.1}, {"step": "CH3C(CH2)NCHC* → CH3C(CH)NCHC* + H*", "times": "2", "rev-vdW-DF2": [-0.42, 0.23, 11.7, 11.9, 12.1], "r²SCAN+rVV10": [-0.43, 0.24, 11.5, 11.8, 12.0], "optB88-vdW": [-0.42, 0.25, 11.4, 11.7, 12.0], "RPBE": [-0.44, 0.24, 11.5, 11.8, 12.1], "bonds_at_the_saddle": "C–H 1.67 Å", "log10_prefactor": 13.9}, {"step": "CH3C(CH)NCHC* → CH3C(CH)N* + CHC*", "times": "2", "rev-vdW-DF2": [0.23, 1.45, -0.5, 2.1, 3.9], "r²SCAN+rVV10": [0.05, 1.47, -0.8, 1.9, 3.8], "optB88-vdW": [0.22, 1.35, 0.5, 3.0, 4.7], "RPBE": [0.27, 1.32, 0.8, 3.2, 4.9], "bonds_at_the_saddle": "C–N 2.53 Å", "log10_prefactor": 14.8}, {"step": "CH3CH(CH3)N* → CH3C(CH3)N* + H*", "times": "2", "rev-vdW-DF2": [-0.53, 0.48, 9.1, 9.7, 10.2], "r²SCAN+rVV10": [-0.72, 0.43, 9.5, 10.1, 10.5], "optB88-vdW": [-0.49, 0.52, 8.6, 9.4, 9.9], "RPBE": [-0.58, 0.59, 7.8, 8.7, 9.3], "bonds_at_the_saddle": "C–H 1.53 Å", "log10_prefactor": 13.9}, {"step": "CH3C(CH3)N* → CH3C(CH2)N* + H*", "times": "2", "rev-vdW-DF2": [-0.02, 1.45, -1.8, 0.6, 2.4], "r²SCAN+rVV10": [-0.17, 1.44, -1.6, 0.8, 2.5], "optB88-vdW": [0.05, 1.54, -2.7, -0.2, 1.7], "RPBE": [0.2, 1.67, -4.1, -1.3, 0.7], "bonds_at_the_saddle": "C–H 1.62 Å", "log10_prefactor": 13.4}, {"step": "CH3C(CH2)N* → CH3CN* + CH2*", "times": "2", "rev-vdW-DF2": [0.79, 1.59, -3.4, -0.5, 1.5], "r²SCAN+rVV10": [0.73, 1.54, -2.8, 0.0, 1.9], "optB88-vdW": [0.82, 1.67, -4.2, -1.2, 1.0], "RPBE": [0.84, 1.7, -4.5, -1.4, 0.7], "bonds_at_the_saddle": "C–C 2.05 Å", "log10_prefactor": 13.5}, {"step": "CH3C(CH)N* → CH2C(CH)N* + H*", "times": "2", "rev-vdW-DF2": [0.36, 1.16, 1.7, 3.6, 4.9], "r²SCAN+rVV10": [0.3, 1.18, 1.5, 3.4, 4.7], "optB88-vdW": [0.44, 1.23, 0.9, 2.9, 4.3], "RPBE": [0.53, 1.32, 0.1, 2.2, 3.7], "bonds_at_the_saddle": "C–H 1.73 Å", "log10_prefactor": 13.8}, {"step": "CH2C(CH)N* → CHC(CH)N* + H*", "times": "2", "rev-vdW-DF2": [0.56, 1.05, 3.7, 5.4, 6.6], "r²SCAN+rVV10": [0.43, 0.95, 4.7, 6.2, 7.3], "optB88-vdW": [0.64, 1.17, 2.4, 4.3, 5.7], "RPBE": [0.63, 1.15, 2.6, 4.5, 5.8], "bonds_at_the_saddle": "C–H 1.75 Å", "log10_prefactor": 14.6}, {"step": "CHC(CH)N* → CHCCH* + N*", "times": "2", "rev-vdW-DF2": [1.11, 1.75, -4.5, -1.3, 1.0], "r²SCAN+rVV10": [0.98, 1.79, -4.9, -1.7, 0.7], "optB88-vdW": [1.02, 1.62, -3.1, -0.2, 1.9], "RPBE": [1.17, 1.82, -5.3, -1.9, 0.4], "bonds_at_the_saddle": "C–N 2.06 Å", "log10_prefactor": 14.1}, {"step": "CH3CN* → CH3CN(g)", "times": "2", "rev-vdW-DF2": [1.25, 1.25, 4.6, 6.8, 8.3], "r²SCAN+rVV10": [1.5, 1.5, 1.8, 4.5, 6.4], "optB88-vdW": [1.18, 1.18, 5.3, 7.3, 8.8], "RPBE": [0.4, 0.4, 13.0, 13.1, 13.1], "log10_prefactor": 17.7}, {"step": "CHC* + H* → C2H2*", "times": "4/3", "rev-vdW-DF2": [-0.89, 0.84, 4.1, 5.7, 6.7], "r²SCAN+rVV10": [-0.87, 0.99, 2.5, 4.3, 5.6], "optB88-vdW": [-0.92, 0.82, 4.3, 5.8, 6.9], "RPBE": [-0.88, 0.91, 3.4, 5.0, 6.2], "bonds_at_the_saddle": "C–H 1.81 Å", "log10_prefactor": 13.0}, {"step": "C2H2* → 2 CH*", "times": "4/3", "rev-vdW-DF2": [1.77, 2.08, -8.0, -4.2, -1.6], "r²SCAN+rVV10": [1.72, 2.41, -11.5, -7.1, -4.1], "optB88-vdW": [1.86, 2.03, -7.4, -3.8, -1.2], "RPBE": [1.93, 1.97, -7.1, -3.5, -0.9], "bonds_at_the_saddle": "C–C 2.70 Å", "log10_prefactor": 14.1}, {"step": "CHC* + CH* → CHCCH*", "times": "2/3", "rev-vdW-DF2": [-0.91, 0.41, 8.9, 9.6, 10.1], "r²SCAN+rVV10": [-0.89, 0.59, 7.0, 8.0, 8.8], "optB88-vdW": [-0.95, 0.37, 9.3, 10.0, 10.4], "RPBE": [-1.02, 0.34, 9.7, 10.3, 10.7], "bonds_at_the_saddle": "C–C 2.43 Å", "log10_prefactor": 13.2}, {"step": "CHCCH* + H* → CH2CCH*", "times": "8/3", "rev-vdW-DF2": [-0.45, 0.89, 3.3, 4.9, 6.0], "r²SCAN+rVV10": [-0.26, 1.1, 1.0, 3.0, 4.4], "optB88-vdW": [-0.5, 0.96, 2.5, 4.2, 5.5], "RPBE": [-0.41, 0.96, 2.5, 4.3, 5.5], "bonds_at_the_saddle": "C–H 1.61 Å", "log10_prefactor": 12.7}, {"step": "CH2CCH* + H* → CH3CCH*", "times": "8/3", "rev-vdW-DF2": [-0.61, 0.85, 4.8, 6.3, 7.4], "r²SCAN+rVV10": [-0.57, 0.95, 3.7, 5.5, 6.7], "optB88-vdW": [-0.66, 0.81, 5.1, 6.6, 7.7], "RPBE": [-0.72, 0.86, 4.7, 6.2, 7.4], "bonds_at_the_saddle": "C–H 1.94 Å", "log10_prefactor": 13.8}, {"step": "CH3CCH* → CH3CCH(g)", "times": "8/3", "rev-vdW-DF2": [2.36, 2.36, -6.4, -2.2, 0.7], "r²SCAN+rVV10": [2.69, 2.69, -9.9, -5.1, -1.7], "optB88-vdW": [2.28, 2.28, -5.6, -1.5, 1.4], "RPBE": [1.51, 1.51, 2.7, 5.3, 7.1], "log10_prefactor": 18.6}, {"step": "2 CH2* → C2H4*", "rev-vdW-DF2": [0.01, 0.72, 4.9, 6.3, 7.2], "r²SCAN+rVV10": [0.01, 0.73, 4.8, 6.1, 7.1], "optB88-vdW": [0.08, 0.73, 4.7, 6.1, 7.1], "RPBE": [-0.03, 0.72, 4.8, 6.2, 7.2], "bonds_at_the_saddle": "C–C 2.18 Å", "log10_prefactor": 12.5}, {"step": "C2H4* → C2H4(g)", "rev-vdW-DF2": [0.76, 0.76, 9.4, 10.7, 11.6], "r²SCAN+rVV10": [1.09, 1.09, 5.9, 7.8, 9.1], "optB88-vdW": [0.63, 0.63, 10.8, 11.9, 12.6], "RPBE": [0.1, 0.1, 13.0, 13.1, 13.1], "log10_prefactor": 17.4}, {"step": "CH* + N* → HCN*", "times": "2", "rev-vdW-DF2": [-1.28, 0.75, 5.5, 6.9, 7.9], "r²SCAN+rVV10": [-1.2, 1.17, 1.1, 3.3, 4.8], "optB88-vdW": [-1.29, 0.68, 6.3, 7.5, 8.4], "RPBE": [-1.58, 0.4, 9.3, 10.0, 10.5], "bonds_at_the_saddle": "C–N 2.19 Å", "log10_prefactor": 13.5}, {"step": "HCN* → HCN(g)", "times": "2", "rev-vdW-DF2": [1.36, 1.36, 3.2, 5.6, 7.3], "r²SCAN+rVV10": [1.62, 1.62, 0.4, 3.3, 5.3], "optB88-vdW": [1.28, 1.28, 4.1, 6.4, 7.9], "RPBE": [0.7, 0.7, 10.2, 11.4, 12.2], "log10_prefactor": 17.6}, {"step": "2 H* → H2*", "times": "14/3", "rev-vdW-DF2": [0.66, 1.22, 1.5, 3.9, 5.5], "r²SCAN+rVV10": [0.96, 1.37, -0.1, 2.6, 4.4], "optB88-vdW": [0.55, 1.17, 2.0, 4.3, 5.9], "RPBE": [0.55, 1.21, 1.6, 3.9, 5.6], "bonds_at_the_saddle": "H–H 0.77 Å", "log10_prefactor": 14.6}, {"step": "H2* → H2(g)", "times": "14/3", "rev-vdW-DF2": [0.05, 0.05, 11.2, 11.2, 11.1], "r²SCAN+rVV10": [0.04, 0.04, 11.3, 11.3, 11.2], "optB88-vdW": [0.06, 0.06, 11.1, 11.1, 11.0], "RPBE": [-0.01, 0.0, 11.9, 11.7, 11.6], "log10_prefactor": 11.6}, {"step": "Co* → Co(s)", "reaction_energy_eV": {"rev-vdW-DF2": 0.24, "r²SCAN+rVV10": 0.29, "optB88-vdW": 0.21, "RPBE": 0.38}}, {"step": "1/2 Co(s) + Si* → 1/2 CoSi2(s)", "times": "2", "reaction_energy_eV": {"rev-vdW-DF2": -0.63, "r²SCAN+rVV10": -0.51, "optB88-vdW": -0.66, "RPBE": -0.47}}]}, {"dose": "SiH3CH3", "sum": "2 SiH3CH3(g) → C2H4(g) + 4 H2(g) + 2 Si*", "steps": [{"step": "SiH3CH3(g) → SiH3CH3*", "times": "2", "rev-vdW-DF2": [-0.28, 0.0, 5.1, 5.0, 5.0], "r²SCAN+rVV10": [-0.28, 0.0, 5.1, 5.0, 5.0], "optB88-vdW": [-0.35, 0.0, 5.1, 5.0, 5.0], "RPBE": [0.14, 0.14, 1.4, 1.9, 2.3]}, {"step": "SiH3CH3* → SiH2CH3* + H*", "times": "2", "rev-vdW-DF2": [-0.95, 0.4, 8.0, 8.7, 9.1], "r²SCAN+rVV10": [-1.23, 0.24, 9.8, 10.1, 10.3], "optB88-vdW": [-0.78, 0.5, 6.9, 7.8, 8.3], "RPBE": [-0.72, 0.54, 6.5, 7.4, 8.1], "bonds_at_the_saddle": "Si–H 1.69 Å", "log10_prefactor": 12.2}, {"step": "SiH2CH3* → SiHCH3* + H*", "times": "2", "rev-vdW-DF2": [-0.38, 0.13, 11.3, 11.4, 11.6], "r²SCAN+rVV10": [-0.6, 0.0, 12.7, 12.7, 12.6], "optB88-vdW": [-0.29, 0.19, 10.7, 10.9, 11.1], "RPBE": [-0.39, 0.14, 11.2, 11.4, 11.5], "bonds_at_the_saddle": "Si–H 2.15 Å", "log10_prefactor": 12.6}, {"step": "SiHCH3* → SiCH3* + H*", "times": "2", "rev-vdW-DF2": [-0.23, 0.82, 4.4, 5.9, 6.9], "r²SCAN+rVV10": [-0.48, 0.82, 4.4, 5.8, 6.9], "optB88-vdW": [-0.06, 0.84, 4.2, 5.7, 6.7], "RPBE": [-0.39, 0.81, 4.5, 5.9, 6.9], "bonds_at_the_saddle": "Si–H 2.43 Å", "log10_prefactor": 13.1}, {"step": "SiCH3* → CH3* + Si*", "times": "2", "rev-vdW-DF2": [0.38, 1.54, -3.4, -0.6, 1.4], "r²SCAN+rVV10": [0.53, 1.85, -6.8, -3.4, -1.0], "optB88-vdW": [0.33, 1.44, -2.4, 0.2, 2.1], "RPBE": [0.55, 1.77, -5.9, -2.7, -0.4], "bonds_at_the_saddle": "C–Si 2.21 Å", "log10_prefactor": 12.9}, {"step": "CH3* → CH2* + H*", "times": "2", "rev-vdW-DF2": [0.32, 0.73, 6.0, 7.1, 7.9], "r²SCAN+rVV10": [0.25, 0.67, 6.6, 7.6, 8.4], "optB88-vdW": [0.4, 0.83, 4.9, 6.2, 7.2], "RPBE": [0.43, 0.85, 4.7, 6.1, 7.0], "bonds_at_the_saddle": "C–H 1.74 Å", "log10_prefactor": 13.5}, {"step": "2 CH2* → C2H4*", "values": "as above"}, {"step": "C2H4* → C2H4(g)", "values": "as above"}, {"step": "2 H* → H2*", "times": "4", "values": "as above"}, {"step": "H2* → H2(g)", "times": "4", "values": "as above"}]}]}, "competing_reactions": {"fastest_steps_of_each_reactant_and_ligand": {"Co(iPr-dad)2*": [{"step": "Co(iPr-dad)2* → Co(iPr-dad)* + iPr-dad*", "values": "as above"}, {"step": "Co(iPr-dad)2* → Co(iPr-dad)2(g)", "rev-vdW-DF2": [1.5, 1.5, 5.4, 8.0, 9.7], "r²SCAN+rVV10": [1.44, 1.44, 6.0, 8.5, 10.2], "optB88-vdW": [1.7, 1.7, 3.2, 6.2, 8.2], "RPBE": [-0.4, 0.0, 13.0, 13.1, 13.1], "log10_prefactor": 21.2}, {"step": "Co(iPr-dad)2* → Co(CH3CH(CH3)NCHCNCH(CH3)CH3)(iPr-dad)* + H*", "rev-vdW-DF2": [-2.63, 0.79, 6.0, 7.2, 8.1], "r²SCAN+rVV10": [-2.79, 0.85, 5.4, 6.7, 7.6], "optB88-vdW": [-2.33, 0.92, 4.7, 6.1, 7.1], "RPBE": [-1.15, 0.95, 4.4, 5.8, 6.9], "bonds_at_the_saddle": "C–H 1.47 Å", "log10_prefactor": 14.2}], "SiH3CH3*": [{"step": "SiH3CH3* → SiH3CH3(g)", "rev-vdW-DF2": [0.28, 0.28, 12.2, 12.6, 12.7], "r²SCAN+rVV10": [0.28, 0.28, 12.2, 12.6, 12.8], "optB88-vdW": [0.35, 0.35, 11.5, 11.9, 12.2], "RPBE": [-0.14, 0.0, 13.0, 13.1, 13.1], "log10_prefactor": 15.0}, {"step": "SiH3CH3* → SiH2CH3* + H*", "values": "as above"}, {"step": "SiH3CH3* → SiH3* + CH3*", "rev-vdW-DF2": [-0.74, 1.71, -6.2, -3.1, -0.9], "r²SCAN+rVV10": [-0.99, 1.65, -5.6, -2.6, -0.5], "optB88-vdW": [-0.61, 1.8, -7.2, -3.9, -1.6], "RPBE": [-0.44, 1.96, -8.9, -5.4, -2.8], "bonds_at_the_saddle": "C–Si 2.39 Å", "log10_prefactor": 11.9}], "iPr-dad*": [{"step": "iPr-dad* → CH3CH(CH3)NCHCNCH(CH3)CH3* + H*", "values": "as above"}, {"step": "iPr-dad* → 2 CH3CH(CH3)NCH*", "rev-vdW-DF2": [-0.09, 0.94, 4.2, 5.9, 7.0], "r²SCAN+rVV10": [-0.11, 0.94, 4.3, 5.9, 7.1], "optB88-vdW": [-0.06, 1.02, 3.4, 5.2, 6.4], "RPBE": [-0.63, 0.78, 6.0, 7.3, 8.2], "bonds_at_the_saddle": "C–C 1.95 Å", "log10_prefactor": 14.1}, {"step": "iPr-dad* → iPr-dad(g)", "rev-vdW-DF2": [2.54, 2.54, -5.6, -1.1, 2.1], "r²SCAN+rVV10": [3.06, 3.06, -11.1, -5.6, -1.8], "optB88-vdW": [2.55, 2.55, -5.6, -1.1, 2.1], "RPBE": [0.26, 0.26, 13.0, 13.1, 13.1], "log10_prefactor": 21.3}]}, "the_precursor_alone": {"about": "One dose and purge of the precursor on the clean face at 400 °C, in rev-vdW-DF2's simulation.", "gases_given_off_less_taken_up_per_nm2": {"H2(g)": 4.7, "C2H2(g)": 2.3, "Co(iPr-dad)2(g)": -1.4, "CH3CN(g)": 1.4, "CH3CCH(g)": 0.68, "C2H4(g)": 0.67, "HCN(g)": 0.0071}, "left_on_each_nm2": {"Si*": 4.8, "Co(CH3CH(CH3)NCHCNCH(CH3)CH3)*": 1.4, "N*": 1.4, "C2*": 0.17}, "one_of_its_routes": "Co(iPr-dad)2(g) → Co(CH3CH(CH3)NCHCNCH(CH3)CH3)* + CH3CCH(g) + CH3CN(g) + 1/2 C2H4(g) + C2H2(g) + 3 H2(g) + N*", "steps": [{"step": "Co(iPr-dad)2(g) → Co(iPr-dad)2*", "values": "as above"}, {"step": "Co(iPr-dad)2* → Co(iPr-dad)* + iPr-dad*", "values": "as above"}, {"step": "Co(iPr-dad)* → Co(CH3CH(CH3)NCHCNCH(CH3)CH3)* + H*", "rev-vdW-DF2": [-0.28, 1.0, 4.3, 5.9, 7.0], "r²SCAN+rVV10": [-0.48, 0.89, 5.4, 6.8, 7.8], "optB88-vdW": [-0.11, 1.17, 2.4, 4.4, 5.7], "RPBE": [-0.34, 0.99, 4.4, 6.0, 7.1], "bonds_at_the_saddle": "C–H 1.52 Å", "log10_prefactor": 14.7}, {"step": "iPr-dad* → CH3CH(CH3)NCHCNCH(CH3)CH3* + H*", "values": "as above"}, {"step": "CH3CH(CH3)NCHCNCH(CH3)CH3* → CH3CH(CH3)NCHC* + CH3CH(CH3)N*", "values": "as above"}, {"step": "CH3CH(CH3)NCHC* → CH3C(CH3)NCHC* + H*", "values": "as above"}, {"step": "CH3C(CH3)NCHC* → CH3C(CH2)NCHC* + H*", "values": "as above"}, {"step": "CH3C(CH2)NCHC* → CH3C(CH)NCHC* + H*", "values": "as above"}, {"step": "CH3C(CH)NCHC* → CH3C(CH)N* + CHC*", "values": "as above"}, {"step": "CH3CH(CH3)N* → CH3C(CH3)N* + H*", "values": "as above"}, {"step": "CH3C(CH3)N* → CH3C(CH2)N* + H*", "values": "as above"}, {"step": "CH3C(CH2)N* → CH3CN* + CH2*", "values": "as above"}, {"step": "CH3C(CH)N* → CH2C(CH)N* + H*", "values": "as above"}, {"step": "CH2C(CH)N* → CHC(CH)N* + H*", "values": "as above"}, {"step": "CHC(CH)N* → CHCCH* + N*", "values": "as above"}, {"step": "CHCCH* + H* → CH2CCH*", "values": "as above"}, {"step": "CH2CCH* + H* → CH3CCH*", "values": "as above"}, {"step": "CH3CCH* → CH3CCH(g)", "values": "as above"}, {"step": "CH3CN* → CH3CN(g)", "values": "as above"}, {"step": "CHC* + H* → C2H2*", "values": "as above"}, {"step": "C2H2* → C2H2(g)", "rev-vdW-DF2": [2.49, 2.49, -8.4, -3.9, -0.8], "r²SCAN+rVV10": [2.83, 2.83, -12.0, -6.9, -3.3], "optB88-vdW": [2.39, 2.39, -7.4, -3.1, 0.0], "RPBE": [1.85, 1.85, -1.5, 1.7, 4.0], "log10_prefactor": 18.0}, {"step": "2 CH2* → C2H4*", "times": "1/2", "values": "as above"}, {"step": "C2H4* → C2H4(g)", "times": "1/2", "values": "as above"}, {"step": "2 H* → H2*", "times": "3", "values": "as above"}, {"step": "H2* → H2(g)", "times": "3", "values": "as above"}]}, "by_thermodynamics": {"about": "Each reactant's most favourable overall reaction by itself or with the film, whatever its rate, among the calculated solids and this network's gases, by rev-vdW-DF2's free energy at 300 °C.", "Co(iPr-dad)2": {"reaction": "20 CoSi2(s) + Co(iPr-dad)2(g) → Si3N4(s) + 21 CoSi(s) + 16 SiC(s) + 16 H2(g)", "electronic energy, and free energy at 200, 300 and 400 °C with each gas at 1 bar, in eV": {"rev-vdW-DF2": [-11.23, -21.73, -23.21, -24.68], "r²SCAN+rVV10": [-10.96, -21.47, -22.94, -24.41], "optB88-vdW": [-12.04, -22.54, -24.02, -25.49], "RPBE": [-5.83, -16.33, -17.81, -19.28]}, "agreement": "The functionals agree on the sign at 300 °C, where they differ by up to 6.21 eV, or 28% of its mean size."}, "SiH3CH3": {"reaction": "SiH3CH3(g) → SiC(s) + 3 H2(g)", "electronic energy, and free energy at 200, 300 and 400 °C with each gas at 1 bar, in eV": {"rev-vdW-DF2": [-0.01, -1.2, -1.38, -1.57], "r²SCAN+rVV10": [0.08, -1.11, -1.29, -1.48], "optB88-vdW": [0.03, -1.17, -1.35, -1.53], "RPBE": [0.6, -0.59, -0.77, -0.96]}, "agreement": "The functionals agree on the sign at 300 °C, where they differ by up to 0.61 eV, or 51% of its mean size."}}, "decomposition_in_the_gas": {"method": "Single points in Gaussian bases in our DFT code, on PBE0-D3(BJ) structures, for the single steps that a search with the learned potential OrbMol-v2 found likeliest. Saddles have transition-state theory's rates, and bonds that break without one a ceiling, from rejoining at every collision. The rates are for 10 Pa of the vapour in 100 Pa of N2, and are forward ones alone, so less is lost where the products rejoin. Surfaces, chains and routes of several steps aren't counted, and can be far faster. Against 5 measured rates of silanes' and aluminium alkyls' eliminations at high pressure, the rates were off by a mean factor of 18.1 in ωB97M-V, 19.8 in PBE0-D3(BJ) and 86.0 in r²SCAN-D4. As free-energy barriers, in ωB97M-V, 8 differences between them of over 0.2 eV (0.68 on average) were 29% off, and 100% had the right sign. So ωB97M-V missed our pass mark (tenfold, with differences under 50% off and 85% right in sign). No transition metal's rate was checked, nor the slowing at low pressure. These rates aren't in the simulation.", "Co(iPr-dad)2": {"fastest_at_400_°C": "Co(iPr-dad)2 → Co(CH3CH(CH3)NCHCHNCHCH3)(iPr-dad) + CH3", "doubts": ["The total lacks Co(iPr-dad)2 → Co(CH3CH(CH3)NCHCHNH)(iPr-dad) + CH3CHCH2, which has no rate but may be faster."], "log10 of a ceiling on the calculated channels' forward rate per second at 200, 300 and 400 °C": {"ωB97M-V": [-4.6, -0.4, 2.6], "PBE0-D3(BJ)": [-3.8, 0.3, 3.2], "r²SCAN-D4": [-2.3, 1.6, 4.3], "ωB97M(2)": [-4.8, -0.5, 2.5]}}, "SiH3CH3": {"fastest_at_400_°C": "SiH3CH3 → SiHCH3 + H2", "doubts": ["This molecule is one of the check's. At 915 °C and high pressure, ωB97M-V's rate for single molecules is 1.8 times too slow."], "log10 of the calculated channels' forward rate per second at 200, 300 and 400 °C": {"ωB97M-V": [-14.1, -9.2, -5.7], "PBE0-D3(BJ)": [-12.9, -8.2, -4.9], "r²SCAN-D4": [-12.6, -7.9, -4.7], "ωB97M(2)": [-15.1, -10.0, -6.4], "CCSD(T)": [-14.6, -9.5, -6.0]}}}}, "simulated_growth": {"about": "Simulated every 25 °C. Growth is the metal's atoms a nm² in the last cycle, and counts from 0.15. It's unlimited, as in chemical vapour deposition, if it's over 30 or if a dose of the precursor by itself still deposits over a quarter as much after 200 to 1,900 s of it, on the shared steps, which lack any traps or routes that this cycle's add. That deposit may then still be changing, by tenfold or more. What one reactant deposits otherwise is named at about that share, and etching is a net loss of the metal. Such rates assume an endless supply of gas. Self-limited growth needn't be saturated, since the cycle may clear the residues that stop a reactant by itself. A window is where growth is self-limited, the metal's share of the deposit is within 9 at.% of the film's, the precursor doesn't go on depositing with its residues, and no foreign solid is named. One is named only if it's favoured at the end of every dose (in unlimited growth, of the precursor's), among the elements and the incomplete set of compounds, nearly all binary, that were calculated. The face also has to hold over one atom a nm² of each of its foreign elements, even if only in whole ligands, so a solid may be favoured within a window too. Of several, the one that gains most for each of its atoms is named, though another may be more stable. All four functionals put every checked deposition from a halide, a carbonyl or RuO4 too far uphill, by about half of its enthalpy's mean size, so a lack of growth, or etching, may be false even where they agree.", "doubt": "Any metal from the precursor by itself grows at this compound face's rates, though it would soon cover the face, so such growth may be false. The precursor's carbon has no sink in the model's main runs, so any that stays shuts the face, and limits the growth by assumption. A lack of deposition by the precursor alone, or a window's upper end, is therefore no sign that it's stable. In the other limit, if its carbon can also become graphite with no barrier, which may be too easy, the precursor alone still stops up to 650 °C in rev-vdW-DF2. Other residues, or fragments that don't reach bare C, can still shut the face, so that is no sign of stability either.", "rev-vdW-DF2": {"outcomes": {"50 °C": "no growth of CoSi2", "75 to 200 °C": "no growth of CoSi2, with solid C favoured", "225 to 525 °C": "no growth of CoSi2, with solid Si3N4 favoured", "550 to 650 °C": "no growth of CoSi2, with solid C favoured"}, "°C": [100, 150, 200, 250, 300, 350, 400], "Co in a cycle": [0, 0, 0, 0, 0, 0, 0], "Si in a cycle": [0, 0, 0, 0, 0, 0, 0], "Co from the precursor alone, with no sink for its carbon": [0, 0, 0, 0, 0, 0, 0], "Co from the precursor alone, if its residues can form solids, and its carbon graphite, with no barrier": [0, 0, 0, 0, 0, 0, 0], "still_changing_in_the_last_cycle": "50 °C", "C left in broken ligands by its first dose": [13, 15, 15, 14, 11, 11, 12], "at_400_°C_where_the_cycles_give_no_growth": {"left_on_each_nm2": {"Si*": 16, "Co(CH3CH(CH3)NCHCNCH(CH3)CH3)*": 1.6, "N*": 1.5}, "most_limiting_step": "Co(iPr-dad)* → Co* + iPr-dad*, in the dose and purge of SiH3CH3. Its barrier on the bare face is 1.36 eV. Made ten times faster both ways, it raises the growth a few cycles later from 9.4e-06 to 0.00035, the most of 1 tried that pile up no residue. Over the last 20 of 200 more cycles the mean growth is 0.00053 with that haste, and 8e-06 without. It makes a bare adatom, which real growth may not need."}}, "r²SCAN+rVV10": {"outcomes": {"50 °C": "no growth of CoSi2", "75 to 200 °C": "no growth of CoSi2, with solid C favoured", "225 to 550 °C": "no growth of CoSi2, with solid Si3N4 favoured", "575 to 650 °C": "no growth of CoSi2, with solid SiC favoured"}, "°C": [100, 150, 200, 250, 300, 350, 400], "Co in a cycle": [0, 0, 0, 0, 0, 0, 0], "Si in a cycle": [0, 0, 0, 0, 0, 0, 0], "Co from the precursor alone, with no sink for its carbon": [0, 0, 0, 0, 0, 0, 0], "Co from the precursor alone, if its residues can form solids, and its carbon graphite, with no barrier": [0, 0, 0, 0, 0, 0, 0], "C left in broken ligands by its first dose": [13, 13, 15, 14, 12, 12, 12], "at_400_°C_where_the_cycles_give_no_growth": {"left_on_each_nm2": {"Si*": 16, "Co(CH3CH(CH3)NCHCNCH(CH3)CH3)*": 1.5, "N*": 1.5}, "most_limiting_step": "The face is still slowly filling with C and N, of which the doses remove less than they bring."}}, "optB88-vdW": {"outcomes": {"50 to 75 °C": "no growth of CoSi2", "100 to 200 °C": "no growth of CoSi2, with solid C favoured", "225 to 500 °C": "no growth of CoSi2, with solid Si3N4 favoured", "525 to 600 °C": "unlimited growth, with solid Si3N4 favoured", "625 to 650 °C": "unlimited growth, with solid C favoured"}, "°C": [100, 150, 200, 250, 300, 350, 400], "Co in a cycle": [0, 0, 0, 0, 0, 0, 0.0065], "Si in a cycle": [0, 0, 0, 0, 0, 0, 0.013], "Co from the precursor alone, with no sink for its carbon": [0, 0, 0, 0, 0, 0, 0], "Co from the precursor alone, if its residues can form solids, and its carbon graphite, with no barrier": [0, 0, 0, 0, 0, 0, 0], "still_changing_in_the_last_cycle": "50 and 450 to 475 °C", "C left in broken ligands by its first dose": [12, 14, 15, 14, 13, 9.8, 12], "at_400_°C_where_the_cycles_give_no_growth": {"left_on_each_nm2": {"Si*": 16, "N*": 2.8, "Co(CH3CH(CH3)NCHCNCH(CH3)CH3)*": 1.4}, "most_limiting_step": "The face is still slowly filling with N, of which the doses remove less than they bring."}}, "RPBE": {"outcomes": {"50 to 650 °C": "no growth of CoSi2"}, "°C": [100, 150, 200, 250, 300, 350, 400], "Co in a cycle": [0, 0, 0, 0, 0, 0, 0], "Si in a cycle": [0, 0, 0, 0, 0, 0, 0], "Co from the precursor alone, with no sink for its carbon": [0, 0, 0, 0, 0, 0, 0], "Co from the precursor alone, if its residues can form solids, and its carbon graphite, with no barrier": [0, 0, 0, 0, 0, 0, 0], "still_changing_in_the_last_cycle": "450 to 500 °C", "C left in broken ligands by its first dose": [0, 0, 0, 0, 0, 0, 0], "at_400_°C_where_the_cycles_give_no_growth": {"left_on_each_nm2": {"Si*": 12}, "most_limiting_step": "None was confirmed. Making SiH3CH3* → SiH2CH3* + H* ten times faster both ways raises the growth a few cycles later from 1.1e-05 to 5.2e-05, the most of 21 tried that pile up no residue, but that gain fades. Over the last 20 of 200 more cycles the mean growth is 2.9e-10 with that haste, and 2.3e-06 without. No other step was followed so long."}}, "rev-vdW-DF2, if every adsorbate crowds every other": {"50 to 100 °C": "no growth of CoSi2", "125 to 250 °C": "no growth of CoSi2, with solid C favoured", "275 to 450 °C": "no growth of CoSi2, with solid Si3N4 favoured", "475 to 650 °C": "no growth of CoSi2"}}, "one_simulated_cycle": {"about": "Cycle 100 of rev-vdW-DF2's simulation at 400 °C, on each nm². Only the largest amounts are given.", "doses": [{"dose": "Co(iPr-dad)2", "gases_given_off_less_taken_up": {}, "left_after_its_purge": {"Si*": 16, "Co(CH3CH(CH3)NCHCNCH(CH3)CH3)*": 1.6, "N*": 1.5}, "change_in_solids": {}}, {"dose": "SiH3CH3", "gases_given_off_less_taken_up": {}, "left_after_its_purge": {"Si*": 16, "Co(CH3CH(CH3)NCHCNCH(CH3)CH3)*": 1.6, "N*": 1.5}, "change_in_solids": {}}]}, "simulated_window_up_to_400_°C": {"rev-vdW-DF2": "none", "r²SCAN+rVV10": "none", "optB88-vdW": "none", "RPBE": "none", "agreement": "No functional has one.", "rev-vdW-DF2, if every adsorbate crowds every other": "none", "rev-vdW-DF2, if the steps whose tops weren't found have no barrier": "none"}}